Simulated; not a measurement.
{"series": "Core levels after adsorption of Ru(C6H6)(chd) on metals with adsorbed O", "what_changes": "the metal, with its usual cover of O", "about": "These values are gathered from the members' own records, and the series may have further members that aren't given here. A pair of members is compared in the methods that have both. The methods disagree on it if two put it in opposite orders, each by more than any stated margin, and it's otherwise too close to tell if one is within that margin. Signs are counted likewise. A percentage is null where the mean size is within the margin. Agreement between methods doesn't show that they're right.", "quantities": [{"quantity": "Ru 3d5/2 binding energy from the Fermi level, in eV", "methods_and_checks": ["Plane-wave PAW DFT in VASP 6.6.1, as the difference of total energies with and without a core hole, corrected on a surface for the hole's periodic images. Each functional takes the same structure, which r²SCAN+rVV10 in our DFT code relaxed, mostly from a learned potential's proposal. Each element's binding energies are tied to one measured line, so the functionals' agreement on their size shows little, and it's their changes between members that test them. The runs have a frozen core, and on our test molecules r²SCAN's 2p shifts of Al, Si, P and S were on average 6 to 7% larger than all-electron PySCF's, by up to 0.6 eV, and some metals' were off by as large a share or more. A small shift whose initial- and final-state parts nearly cancel can be off by a larger one. A member with unlike atoms of an element gives the sort that its note names. Unless the quantity names an element, that atom can be of another element from one member to the next, as the one that binds comes first. Outside metals each face has its own zero, its vacuum level, so a change of binding energy between faces includes that of their potentials, and spectra wouldn't show it as it stands. Members can differ in their site and coverage, and their own records have the known errors."], "members": [{"member": "Mo(110), with half a layer of O in threefold hollows (2×1)", "note": "3d5/2 of Ru in Ru(C6H6)(chd), bonded to 6 C, and to 2 O and Mo of the surface; its own record has a doubt; its sort is unchecked against measurements", "r²SCAN": 279.83, "RPBE": 279.83, "PBEsol": 279.8}, {"member": "Ru(0001), with a quarter layer of O in hcp hollows (2×2)", "note": "3d5/2 of Ru in Ru(C6H6)(chd), bonded to H and 5 C, and to O and 3 Ru of the surface; its own record has a doubt; its sort is unchecked against measurements", "r²SCAN": 279.67, "RPBE": 279.69, "PBEsol": 279.66}], "agreement": {"margin": 0.1, "all methods": {"on_each_member's_sign": {"agree": 2, "disagree": 0}, "on_each_pair's_order": {"agree": 1, "disagree": 0}}, "RPBE against r²SCAN": {"on_each_member's_sign": {"agree": 2, "disagree": 0}, "on_each_pair's_order": {"agree": 1, "disagree": 0}, "mean_difference": 0.01, "mean_absolute_difference_as_percent_of_the_mean_size": 0.0, "mean_absolute_difference_in_changes_between_members_as_percent_of_their_mean_size": 12.5}, "PBEsol against r²SCAN": {"on_each_member's_sign": {"agree": 2, "disagree": 0}, "on_each_pair's_order": {"agree": 1, "disagree": 0}, "mean_difference": -0.02, "mean_absolute_difference_as_percent_of_the_mean_size": 0.0, "mean_absolute_difference_in_changes_between_members_as_percent_of_their_mean_size": 12.5}}}, {"quantity": "shift from free Ru(C6H6)(chd)'s Ru bonded to 10 C, in eV", "methods_and_checks": ["Plane-wave PAW DFT in VASP 6.6.1, as the difference of total energies with and without a core hole, corrected on a surface for the hole's periodic images. Each functional takes the same structure, which r²SCAN+rVV10 in our DFT code relaxed, mostly from a learned potential's proposal. Each element's binding energies are tied to one measured line, so the functionals' agreement on their size shows little, and it's their changes between members that test them. The runs have a frozen core, and on our test molecules r²SCAN's 2p shifts of Al, Si, P and S were on average 6 to 7% larger than all-electron PySCF's, by up to 0.6 eV, and some metals' were off by as large a share or more. A small shift whose initial- and final-state parts nearly cancel can be off by a larger one. A member with unlike atoms of an element gives the sort that its note names. Unless the quantity names an element, that atom can be of another element from one member to the next, as the one that binds comes first. Outside metals each face has its own zero, its vacuum level, so a change of binding energy between faces includes that of their potentials, and spectra wouldn't show it as it stands. Members can differ in their site and coverage, and their own records have the known errors."], "members": [{"member": "Mo(110), with half a layer of O in threefold hollows (2×1)", "note": "3d5/2 of Ru in Ru(C6H6)(chd), bonded to 6 C, and to 2 O and Mo of the surface; counted from free Ru(C6H6)(chd)'s Ru bonded to 10 C; its own record has a doubt; its sort is unchecked against measurements", "r²SCAN": -0.42, "RPBE": -0.55, "PBEsol": -0.38}, {"member": "Ru(0001), with a quarter layer of O in hcp hollows (2×2)", "note": "3d5/2 of Ru in Ru(C6H6)(chd), bonded to H and 5 C, and to O and 3 Ru of the surface; counted from free Ru(C6H6)(chd)'s Ru bonded to 10 C; its own record has a doubt; its sort is unchecked against measurements", "r²SCAN": -0.46, "RPBE": -0.58, "PBEsol": -0.37}], "agreement": {"margin": 0.1, "all methods": {"on_each_member's_sign": {"agree": 2, "disagree": 0}, "on_each_pair's_order": {"agree": 0, "disagree": 0, "too_close_to_tell": 1}}, "RPBE against r²SCAN": {"on_each_member's_sign": {"agree": 2, "disagree": 0}, "on_each_pair's_order": {"agree": 0, "disagree": 0, "too_close_to_tell": 1}, "mean_difference": -0.125, "mean_absolute_difference_as_percent_of_the_mean_size": 28.4, "mean_absolute_difference_in_changes_between_members_as_percent_of_their_mean_size": null}, "PBEsol against r²SCAN": {"on_each_member's_sign": {"agree": 2, "disagree": 0}, "on_each_pair's_order": {"agree": 0, "disagree": 0, "too_close_to_tell": 1}, "mean_difference": 0.065, "mean_absolute_difference_as_percent_of_the_mean_size": 14.8, "mean_absolute_difference_in_changes_between_members_as_percent_of_their_mean_size": null}}}, {"quantity": "C 1s binding energy from the Fermi level, in eV", "methods_and_checks": ["Plane-wave PAW DFT in VASP 6.6.1, as the difference of total energies with and without a core hole, corrected on a surface for the hole's periodic images. Each functional takes the same structure, which r²SCAN+rVV10 in our DFT code relaxed, mostly from a learned potential's proposal. Each element's binding energies are tied to one measured line, so the functionals' agreement on their size shows little, and it's their changes between members that test them. The runs have a frozen core, and on our test molecules r²SCAN's 2p shifts of Al, Si, P and S were on average 6 to 7% larger than all-electron PySCF's, by up to 0.6 eV, and some metals' were off by as large a share or more. A small shift whose initial- and final-state parts nearly cancel can be off by a larger one. A member with unlike atoms of an element gives the sort that its note names. Unless the quantity names an element, that atom can be of another element from one member to the next, as the one that binds comes first. Outside metals each face has its own zero, its vacuum level, so a change of binding energy between faces includes that of their potentials, and spectra wouldn't show it as it stands. Members can differ in their site and coverage, and their own records have the known errors."], "members": [{"member": "Mo(110), with half a layer of O in threefold hollows (2×1)", "note": "1s of C in Ru(C6H6)(chd), bonded to H and 2 C, and to 2 Mo of the surface; its own record has a doubt; its sort is unchecked against measurements", "r²SCAN": 284.06, "RPBE": 284.11, "PBEsol": 284.23}, {"member": "Ru(0001), with a quarter layer of O in hcp hollows (2×2)", "note": "1s of C in Ru(C6H6)(chd), bonded to H, 2 C and Ru; its own record has a doubt; its sort is unchecked against measurements", "r²SCAN": 284.31, "RPBE": 284.33, "PBEsol": 284.38}], "agreement": {"margin": 0.1, "all methods": {"on_each_member's_sign": {"agree": 2, "disagree": 0}, "on_each_pair's_order": {"agree": 1, "disagree": 0}}, "RPBE against r²SCAN": {"on_each_member's_sign": {"agree": 2, "disagree": 0}, "on_each_pair's_order": {"agree": 1, "disagree": 0}, "mean_difference": 0.035, "mean_absolute_difference_as_percent_of_the_mean_size": 0.0, "mean_absolute_difference_in_changes_between_members_as_percent_of_their_mean_size": 12.0}, "PBEsol against r²SCAN": {"on_each_member's_sign": {"agree": 2, "disagree": 0}, "on_each_pair's_order": {"agree": 1, "disagree": 0}, "mean_difference": 0.12, "mean_absolute_difference_as_percent_of_the_mean_size": 0.0, "mean_absolute_difference_in_changes_between_members_as_percent_of_their_mean_size": 40.0}}}, {"quantity": "shift from free Ru(C6H6)(chd)'s C bonded to H, 2 C and Ru, in eV", "methods_and_checks": ["Plane-wave PAW DFT in VASP 6.6.1, as the difference of total energies with and without a core hole, corrected on a surface for the hole's periodic images. Each functional takes the same structure, which r²SCAN+rVV10 in our DFT code relaxed, mostly from a learned potential's proposal. Each element's binding energies are tied to one measured line, so the functionals' agreement on their size shows little, and it's their changes between members that test them. The runs have a frozen core, and on our test molecules r²SCAN's 2p shifts of Al, Si, P and S were on average 6 to 7% larger than all-electron PySCF's, by up to 0.6 eV, and some metals' were off by as large a share or more. A small shift whose initial- and final-state parts nearly cancel can be off by a larger one. A member with unlike atoms of an element gives the sort that its note names. Unless the quantity names an element, that atom can be of another element from one member to the next, as the one that binds comes first. Outside metals each face has its own zero, its vacuum level, so a change of binding energy between faces includes that of their potentials, and spectra wouldn't show it as it stands. Members can differ in their site and coverage, and their own records have the known errors."], "members": [{"member": "Mo(110), with half a layer of O in threefold hollows (2×1)", "note": "1s of C in Ru(C6H6)(chd), bonded to H and 2 C, and to 2 Mo of the surface; counted from free Ru(C6H6)(chd)'s C bonded to H, 2 C and Ru (the mean of 6 such atoms, at 290.33 eV in r²SCAN, which lie from 290.23 to 290.40); its own record has a doubt; its sort is unchecked against measurements", "r²SCAN": -1.17, "RPBE": -1.21, "PBEsol": -1.02}, {"member": "Ru(0001), with a quarter layer of O in hcp hollows (2×2)", "note": "1s of C in Ru(C6H6)(chd), bonded to H, 2 C and Ru; counted from free Ru(C6H6)(chd)'s C bonded to H, 2 C and Ru (the one at 289.70 eV in r²SCAN, 1.42, 1.43 and 2.13 Å from its heavy neighbours); its own record has a doubt; its sort is unchecked against measurements. Of its like atoms that share a line, only the one with the hole gives the shift. They differ in the gas, so a step to another member can include a change of atom.", "r²SCAN": -0.18, "RPBE": -0.31, "PBEsol": -0.18}], "agreement": {"margin": 0.1, "all methods": {"on_each_member's_sign": {"agree": 2, "disagree": 0}, "on_each_pair's_order": {"agree": 1, "disagree": 0}}, "RPBE against r²SCAN": {"on_each_member's_sign": {"agree": 2, "disagree": 0}, "on_each_pair's_order": {"agree": 1, "disagree": 0}, "mean_difference": -0.085, "mean_absolute_difference_as_percent_of_the_mean_size": 12.6, "mean_absolute_difference_in_changes_between_members_as_percent_of_their_mean_size": 9.1}, "PBEsol against r²SCAN": {"on_each_member's_sign": {"agree": 2, "disagree": 0}, "on_each_pair's_order": {"agree": 1, "disagree": 0}, "mean_difference": 0.075, "mean_absolute_difference_as_percent_of_the_mean_size": 11.1, "mean_absolute_difference_in_changes_between_members_as_percent_of_their_mean_size": 15.2}}}, {"quantity": "shift from free Ru(C6H6)(chd)'s C bonded to 2 H and 2 C, in eV", "methods_and_checks": ["Plane-wave PAW DFT in VASP 6.6.1, as the difference of total energies with and without a core hole, corrected on a surface for the hole's periodic images. Each functional takes the same structure, which r²SCAN+rVV10 in our DFT code relaxed, mostly from a learned potential's proposal. Each element's binding energies are tied to one measured line, so the functionals' agreement on their size shows little, and it's their changes between members that test them. The runs have a frozen core, and on our test molecules r²SCAN's 2p shifts of Al, Si, P and S were on average 6 to 7% larger than all-electron PySCF's, by up to 0.6 eV, and some metals' were off by as large a share or more. A small shift whose initial- and final-state parts nearly cancel can be off by a larger one. A member with unlike atoms of an element gives the sort that its note names. Unless the quantity names an element, that atom can be of another element from one member to the next, as the one that binds comes first. Outside metals each face has its own zero, its vacuum level, so a change of binding energy between faces includes that of their potentials, and spectra wouldn't show it as it stands. Members can differ in their site and coverage, and their own records have the known errors."], "members": [{"member": "Mo(110), with half a layer of O in threefold hollows (2×1)", "note": "1s of C in Ru(C6H6)(chd), bonded to 2 H and 2 C; counted from free Ru(C6H6)(chd)'s C bonded to 2 H and 2 C; its own record has a doubt; its sort is unchecked against measurements. With a hole in every cell the work function is under 2 eV, so the species probably draws too many electrons.", "r²SCAN": 0.31, "RPBE": 0.22, "PBEsol": 0.35}, {"member": "Ru(0001), with a quarter layer of O in hcp hollows (2×2)", "note": "1s of C in Ru(C6H6)(chd), bonded to 2 H and 2 C; counted from free Ru(C6H6)(chd)'s C bonded to 2 H and 2 C; its own record has a doubt; its sort is unchecked against measurements", "r²SCAN": 0.04, "RPBE": -0.07, "PBEsol": 0.07}], "agreement": {"margin": 0.1, "all methods": {"on_each_member's_sign": {"agree": 1, "disagree": 0, "too_close_to_tell": 1}, "on_each_pair's_order": {"agree": 1, "disagree": 0}}, "RPBE against r²SCAN": {"on_each_member's_sign": {"agree": 1, "disagree": 0, "too_close_to_tell": 1}, "on_each_pair's_order": {"agree": 1, "disagree": 0}, "mean_difference": -0.1, "mean_absolute_difference_as_percent_of_the_mean_size": 57.1, "mean_absolute_difference_in_changes_between_members_as_percent_of_their_mean_size": 7.4}, "PBEsol against r²SCAN": {"on_each_member's_sign": {"agree": 1, "disagree": 0, "too_close_to_tell": 1}, "on_each_pair's_order": {"agree": 1, "disagree": 0}, "mean_difference": 0.035, "mean_absolute_difference_as_percent_of_the_mean_size": 20.0, "mean_absolute_difference_in_changes_between_members_as_percent_of_their_mean_size": 3.7}}}, {"quantity": "shift from the substrate's own line, of a surface atom that the species has changed, in eV", "methods_and_checks": ["Plane-wave PAW DFT in VASP 6.6.1, as the difference of total energies with and without a core hole, corrected on a surface for the hole's periodic images. Each functional takes the same structure, which r²SCAN+rVV10 in our DFT code relaxed, mostly from a learned potential's proposal. Each element's binding energies are tied to one measured line, so the functionals' agreement on their size shows little, and it's their changes between members that test them. The runs have a frozen core, and on our test molecules r²SCAN's 2p shifts of Al, Si, P and S were on average 6 to 7% larger than all-electron PySCF's, by up to 0.6 eV, and some metals' were off by as large a share or more. A small shift whose initial- and final-state parts nearly cancel can be off by a larger one. A member with unlike atoms of an element gives the sort that its note names. Unless the quantity names an element, that atom can be of another element from one member to the next, as the one that binds comes first. Outside metals each face has its own zero, its vacuum level, so a change of binding energy between faces includes that of their potentials, and spectra wouldn't show it as it stands. Members can differ in their site and coverage, and their own records have the known errors."], "members": [{"member": "Mo(110), with half a layer of O in threefold hollows (2×1)", "note": "3d5/2 of surface Mo bonded to O and 10 Mo, and to 2 C of the species; its own record has a doubt; its sort is unchecked against measurements", "r²SCAN": 0.1, "RPBE": 0.07, "PBEsol": 0.07}, {"member": "Ru(0001), with a quarter layer of O in hcp hollows (2×2)", "note": "3d5/2 of surface Ru bonded to O and 9 Ru, and to Ru of the species; its own record has a doubt; its sort is unchecked against measurements", "r²SCAN": 0.06, "RPBE": 0.06, "PBEsol": 0.07}], "agreement": {"margin": 0.1, "all methods": {"on_each_member's_sign": {"agree": 0, "disagree": 0, "too_close_to_tell": 2}, "on_each_pair's_order": {"agree": 0, "disagree": 0, "too_close_to_tell": 1}}, "RPBE against r²SCAN": {"on_each_member's_sign": {"agree": 0, "disagree": 0, "too_close_to_tell": 2}, "on_each_pair's_order": {"agree": 0, "disagree": 0, "too_close_to_tell": 1}, "mean_difference": -0.015, "mean_absolute_difference_as_percent_of_the_mean_size": null, "mean_absolute_difference_in_changes_between_members_as_percent_of_their_mean_size": null}, "PBEsol against r²SCAN": {"on_each_member's_sign": {"agree": 0, "disagree": 0, "too_close_to_tell": 2}, "on_each_pair's_order": {"agree": 0, "disagree": 0, "too_close_to_tell": 1}, "mean_difference": -0.01, "mean_absolute_difference_as_percent_of_the_mean_size": null, "mean_absolute_difference_in_changes_between_members_as_percent_of_their_mean_size": null}}}]}